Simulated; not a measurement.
{"formula": "BaLaMnNbO6", "space_group": "P1", "property": "phonon spectrum", "method": {"name": "harmonic phonons by finite displacements in r²SCAN+U", "program": "The DFT code for the forces and phonopy 4.13 for the interpolation, with our own scripts for the force constants and sums", "known_error": "In our tests of r²SCAN on magnetic insulators, mostly with a U, the highest optical frequency at Γ, without any longitudinal shift, was typically 1% from the measured one and at worst 35% (17 crystals), and the entropy, which lacks the spins' part, up to 22% too low (4)."}, "notes": ["The force constants are from frozen waves at 8 distinct wavevectors, on a superlattice that is at least 11 Å across.", "The LO–TO splitting is from Born charges and ε∞ found by perturbation theory with PBEsol+U, on the crystal as relaxed in PBEsol+U, with a U of 3.9 eV on Mn, so the longitudinal modes and the highest frequency are less sure than the rest.", "The optical frequencies at Γ are without the shift of the longitudinal modes.", "The sums over the modes are given whether or not the crystal survives to each temperature, and leave out anharmonicity, thermal expansion and the spins' part.", "An instability between the calculated wavevectors could be missed, as could a weak one to a uniform strain.", "The Debye temperature is that of a Debye spectrum with the same mean frequency, and can lie far from the usual one, which rests on the sound waves.", "The dispersion's lines are in the reciprocal axes of the conventional cell, and run from Γ up to the wave that doubles the primitive cell. A point with * is interpolated, which is least sure for the lowest branches, and can make a real mode imaginary. At ζ = 0 the longitudinal modes have their shift for that direction.", "Wavevectors q are in the reciprocal axes of the conventional cell.", "The remaining notes are on the crystal's structure and ground state.", "In our tests on oxides of divalent Mn or Ni, the gap in r²SCAN with a U was mostly too narrow, by up to 1.8 eV.", "r²SCAN+U can choose the wrong magnetic order, or give one to a crystal that really has none."], "caution": "The crystal's structure or ground state is in some doubt; see the notes after the results.", "values": {"has_imaginary_modes": false, "highest_frequency_cm-1": 738, "optical_frequencies_at_gamma_cm-1": [102, 110, 121, 126, 137, 139, 148, 164, 195, 200, 219, 231, 241, 252, 306, 307, 320, 333, 391, 400, 412, 484, 486, 511, 527, 542, 735], "highest_longitudinal_frequency_at_gamma_cm-1": 738, "frequencies_at_zone_boundary_cm-1": {"q = (1/2, 1/2, 1/2)": [39, 76, 85, 96, 105, 128, 136, 141, 150, 159, 198, 204, 211, 226, 250, 258, 264, 291, 348, 357, 366, 373, 423, 470, 486, 511, 520, 547, 639, 722], "q = (0, 0, 1/2)": [58, 72, 83, 94, 103, 115, 153, 158, 172, 184, 196, 206, 213, 223, 239, 255, 275, 281, 326, 337, 369, 387, 410, 451, 463, 486, 536, 554, 663, 727], "q = (0, 1/2, 0)": [61, 72, 85, 91, 101, 105, 139, 158, 169, 176, 193, 203, 210, 221, 227, 234, 249, 304, 320, 333, 367, 385, 435, 449, 471, 496, 528, 547, 664, 730], "q = (1/2, 1/2, 0)": [67, 79, 85, 89, 99, 112, 148, 160, 169, 178, 202, 206, 219, 224, 241, 264, 270, 278, 326, 337, 380, 381, 413, 454, 462, 479, 527, 554, 679, 723], "q = (1/2, 0, 1/2)": [70, 75, 85, 94, 99, 105, 139, 151, 165, 174, 196, 202, 212, 219, 221, 244, 267, 295, 318, 337, 375, 380, 439, 451, 468, 488, 534, 537, 672, 730], "q = (0, 1/2, 1/2)": [74, 81, 83, 91, 99, 113, 135, 145, 155, 158, 202, 202, 221, 234, 242, 251, 267, 279, 351, 355, 364, 373, 426, 468, 481, 516, 525, 540, 640, 720], "q = (1/2, 0, 0)": [75, 76, 86, 91, 94, 126, 134, 141, 162, 191, 198, 203, 216, 222, 235, 244, 259, 296, 343, 351, 364, 378, 429, 455, 476, 507, 513, 573, 639, 714]}, "dispersion_cm-1": {"(ζ, 0, 0)": {"ζ = 0": [0, 0, 0, 109, 111, 122, 127, 139, 141, 149, 171, 197, 200, 230, 239, 252, 269, 306, 310, 333, 388, 399, 412, 436, 485, 490, 521, 529, 653, 735], "ζ = 1/4*": [59, 61, 99, 103, 106, 114, 134, 137, 157, 162, 188, 200, 209, 219, 237, 245, 252, 301, 323, 331, 383, 391, 425, 447, 474, 501, 516, 543, 655, 728], "ζ = 1/2": [75, 76, 86, 91, 94, 126, 134, 141, 162, 191, 198, 203, 216, 222, 235, 244, 259, 296, 343, 351, 364, 378, 429, 455, 476, 507, 513, 573, 639, 714]}, "(0, ζ, 0)": {"ζ = 0": [0, 0, 0, 104, 110, 121, 126, 137, 144, 148, 171, 198, 202, 231, 239, 251, 264, 307, 311, 332, 391, 400, 412, 431, 486, 496, 513, 535, 647, 735], "ζ = 1/4*": [41, 48, 87, 104, 108, 117, 131, 141, 148, 154, 169, 199, 208, 229, 240, 250, 256, 305, 316, 317, 381, 396, 425, 448, 474, 494, 520, 543, 654, 735], "ζ = 1/2": [61, 72, 85, 91, 101, 105, 139, 158, 169, 176, 193, 203, 210, 221, 227, 234, 249, 304, 320, 333, 367, 385, 435, 449, 471, 496, 528, 547, 664, 730]}, "(0, 0, ζ)": {"ζ = 0": [0, 0, 0, 104, 110, 123, 128, 139, 147, 154, 166, 195, 214, 231, 240, 252, 260, 307, 320, 332, 386, 398, 404, 418, 485, 491, 527, 542, 638, 736], "ζ = 1/4*": [46, 49, 82, 101, 110, 124, 137, 144, 152, 161, 174, 202, 216, 233, 240, 252, 266, 304, 316, 327, 384, 394, 405, 436, 471, 491, 533, 547, 649, 733], "ζ = 1/2": [58, 72, 83, 94, 103, 115, 153, 158, 172, 184, 196, 206, 213, 223, 239, 255, 275, 281, 326, 337, 369, 387, 410, 451, 463, 486, 536, 554, 663, 727]}}, "density_of_states": {"bin_width_cm-1": 40, "percent_of_modes": [0, 7, 13, 8, 10, 11, 8, 4, 6, 6, 3, 6, 5, 5, 0, 0, 3, 0, 3]}, "mean_frequency_cm-1": 292, "mean_frequency_by_element_cm-1": {"Ba": 114, "La": 114, "Mn": 196, "Nb": 252, "O": 374}, "debye_temperature_of_the_mean_frequency_K": 560, "widest_gap_cm-1": 64, "branch_groups": [{"branches": 28, "range_cm-1": [0, 573], "kinetic_energy_percent": {"O": 57, "Ba": 11, "La": 11, "Mn": 11, "Nb": 10}}, {"branches": 1, "range_cm-1": [637, 679], "kinetic_energy_percent": {"O": 91}}, {"branches": 1, "range_cm-1": [714, 738], "kinetic_energy_percent": {"O": 99}}], "zero_point_energy_meV_per_atom": 54.3, "vibrational_free_energy_meV_per_atom": {"50 K": 54, "100 K": 52, "200 K": 40, "298 K": 19, "600 K": -83, "1000 K": -275}, "vibrational_entropy_J_per_K_mol_atoms": {"50 K": 2.0, "100 K": 6.8, "200 K": 16.4, "298 K": 24.0, "600 K": 39.6, "1000 K": 52.0}, "isochoric_heat_capacity_J_per_K_mol_atoms": {"50 K": 4.2, "100 K": 10.2, "200 K": 17.3, "298 K": 20.6, "600 K": 23.6, "1000 K": 24.5}, "isochoric_specific_heat_at_298_K_J_per_g_K": 0.396, "mean_on_site_force_constant_N_per_m": {"Ba": 127, "La": 151, "Mn": 136, "Nb": 447, "O": 158}, "rms_displacement_along_one_axis_at_298_K_Å": {"Ba": 0.079, "La": 0.086, "Mn": 0.075, "Nb": 0.063, "O": 0.096}, "rms_displacement_along_one_axis_at_0_K_Å": {"Ba": 0.035, "La": 0.037, "Mn": 0.042, "Nb": 0.032, "O": 0.061}, "rms_displacement_by_axis_at_298_K_Å": {"Ba": {"a": 0.079, "b": 0.079, "c": 0.08}, "La": {"a": 0.083, "b": 0.086, "c": 0.087}, "Mn": {"a": 0.075, "b": 0.077, "c": 0.077}, "Nb": {"a": 0.062, "b": 0.064, "c": 0.063}, "O": {"a": 0.094, "b": 0.096, "c": 0.096}}}, "structure": {"cell": {"a": 5.767, "b": 5.76, "c": 5.759, "alpha": 90.42, "beta": 119.45, "gamma": 119.49}, "sites": [["Ba", "1a", 0, 0, 0], ["La", "1a", 0.0035, 0.5163, 0.4869], ["Mn", "1a", 0.5026, 0.2529, 0.75], ["Nb", "1a", 0.5025, 0.7498, 0.2528], ["O", "1a", 0.0226, 0.5321, 0.0577], ["O", "1a", 0.4651, 0.5467, 0.5311], ["O", "1a", 0.4629, 0.9168, 0.95], ["O", "1a", 0.4957, 0.4598, 0.0626], ["O", "1a", 0.5923, 0.0866, 0.4827], ["O", "1a", 0.984, 0.9446, 0.4821]], "relaxed_in": "r²SCAN+U (U = 1.7 eV on Mn)", "starting_structure": "a calculated one from the Alexandria database"}, "ground_state": {"method": "r²SCAN+U", "program": "dft", "energy_above_hull_meV_per_atom": 21, "magnetic_order": "antiferromagnetic"}, "notes_on_the_results": {"notes": ["The zone's boundary is listed only where a wave doubles the cell. The softest mode there has 54% of its kinetic energy on La and 34% on O. O moves furthest.", "The forces are those of its calculated antiferromagnetic order at 0 K.", "The remaining notes are on the crystal's structure and ground state.", "In rougher runs, whose k-points may differ, another magnetic order lies only 1.7 meV per Mn above the one that is given, and has a gap in r²SCAN+U that is about 0.4 eV narrower."]}, "run_times": {"this_property": ["r²SCAN+U single point, 280 runs (spin-polarised): from 23 s (20 atoms, 96 k-points) to 3.6 min (40 atoms, 48 k-points) on 16 vCPUs, summing to 4.3 h.", "PBEsol+U single point (20 atoms, 32 k-points, spin-polarised): 25 s on 4 vCPUs (Intel Xeon).", "PBEsol+U single point (20 atoms, 168 k-points, spin-polarised): 28 s on 16 vCPUs (AMD EPYC).", "PBEsol+U relaxation (20 atoms, 32 k-points, spin-polarised, 6 steps): 34 s on 16 vCPUs (Intel Xeon).", "PBEsol+U single point with band energies, 3 runs (20 atoms, 168 k-points, spin-polarised): from 42 s (bands at 15 k-points) to 62 s (bands at 146 k-points) on 16 vCPUs, summing to 2.6 min.", "PBEsol+U DFPT permittivity and Born charges with their ground state (20 atoms, 60 k-points, further k-points of its own for the field's response, spin-polarised): 1.9 min on 16 vCPUs (AMD EPYC).", "phonopy, phonon spectrum and thermal properties from given force constants (10 atoms): 9 s on 4 vCPUs (AMD EPYC).", "phonopy, phonon density of states from given force constants (10 atoms): 6 s on 4 vCPUs (AMD EPYC).", "phonopy, phonon dispersion from given force constants (10 atoms): 2 s on 4 vCPUs (AMD EPYC).", "Together these used 71 vCPU-hours."]}}